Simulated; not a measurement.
{"material": "Im-3m Cr(100) on Fm-3m YSb(100)", "family": "joints between two conductors", "design": {"substrate": "YSb", "film": "Cr", "fit": 1}, "method": "One abrupt interface between two stoichiometric slabs in vacuum, at 0 K, with the film strained to the substrate. Indices are on the axes of each space group's standard setting. Each crystal was relaxed beforehand in r²SCAN+rVV10 in VASP. The learned potential PET-MAD ranked its faces and endings, and with D3 chose the arrangement, and but for magnetic metals and some other magnets set the film's thinning and inner displacements and each slab's far face, which DFT holds as they are. r²SCAN+rVV10 in our DFT code (PAW, 480 eV, dipole correction) relaxed up to 6 Å on each side of the interface, and the same atoms of each slab alone, for up to three pairs of endings. The values are those of the pair with the highest work of separation less the cost of its two cuts, which is the potential's less what the bare slabs gain in DFT.", "check_against_measurements": {"summary": "The works were compared with published values for 30 pairs. The 6 pairs of solid elements, whose values rest on estimated surface energies, were 0.27 J/m² off (root mean square), but the 24 of a metal on a carbide, nitride or boride, mostly measured as liquid drops and then raised by 28% (the median by which the solid metals' calculated surface energies exceed their liquids' measured surface tensions), were 1.3 J/m² too high on average, and their differences hardly beat predicting none (1.15 against 1.26 J/m²). The work functions of 41 faces, nearly all of elements, were 0.31 eV off, and 0.11 eV too low on average. Works between other compounds, and the distance, are unchecked. About a fifth of the library was added after this comparison: most of its magnets, ordered alloys and semimetals, every crystal of over 24 atoms, and those with Pr, Nd or a noble gas.", "properties": {"work of separation": {"bar": "missed, with an error in a change of 1.18 J/m², against a bar of 0.45 and 1.44 for predicting no change", "least_change_taken_as_resolved": "1.45 J/m²"}, "contact potential": {"bar": "missed, with an error in a change of 0.41 eV, against a bar of 0.30 and 0.82 for predicting no change", "least_change_taken_as_resolved": "0.45 eV"}}}, "warnings": ["r²SCAN makes chromium's moments several times too large, and its real order is a spin-density wave, so these values needn't be real chromium's.", "Chromium's calculated lattice constant is 2.3% over the measured one, so the strains aren't real chromium's.", "Nothing tests how far the two crystals would react in time, or whether this interface could be grown. Other faces, endings or oxygen contents can give very different values."], "caution": "Some of these results are doubtful; see the notes after them.", "substrate": {"formula": "YSb", "space_group": "Fm-3m", "lattice_lengths_A": [6.192, 6.192, 6.192], "face": "(100)", "cells_in_the_ending": 1, "outer_planes_before_relaxing": "YSb, YSb at 3.1 Å", "on_the_relaxed_bare_face": "each element's outermost atom lies at a depth of 0.0 Å for Sb and 0.2 Å for Y", "bare_work_function_eV": 4.11}, "film": {"formula": "Cr", "space_group": "Im-3m", "lattice_lengths_A": [2.951, 2.951, 2.951], "face": "(100)", "cells_in_the_ending": 1, "outer_planes_before_relaxing": "Cr, Cr at 1.5 Å, Cr at 3.0 Å", "space_group_note": "The group is that without the spins. The cell was relaxed in a magnetic order of lower symmetry.", "note": "The lattice lengths are the unstrained crystal's, and the bare levels the strained film's.", "bare_work_function_eV": 3.81}, "fit": "9 cells of Cr(100) on 4 of YSb(100), with [001] along [011], in 76.7 Å² and 104 atoms; the film is strained by −1.1% and −1.1% in the plane and +1.2% along its normal", "values": {"work_of_separation_J_per_m2": 1.75, "shortest_distance_across_A": 2.68, "contact_potential_eV": -0.3}, "standard_errors": {"contact_potential_eV": 0.07}, "definitions": {"work_of_separation_J_per_m2": "The energy to part the interface into two relaxed slabs, with the film still strained.", "shortest_distance_across_A": "The shortest distance between an atom of the substrate and one of the film.", "contact_potential_eV": "The film's work function less the substrate's, on the bare faces that join.", "standard_errors": "Rough allowances for tied endings, a field in a slab, charge in r²SCAN's bands or a semimetal's gap on the k-mesh. They aren't statistical, and leave out the method's own error."}, "search": ["the learned potential PET-MAD, with D3's dispersion, relaxed 32 placings, and has a work of separation of 1.90 J/m² for this one", "YSb ends, before relaxing and in one cell of its face, in YSb, YSb at 3.1 Å", "Cr ends, before relaxing and in one cell of its face, in Cr, Cr at 1.5 Å, Cr at 3.0 Å", "the potential has no spin, and was given V in place of Cr", "in the search, magnetic Cr kept its bulk's structure throughout"], "other_endings": [], "bonding": "shortest distance across 2.68 Å (Cr–Sb, the film's atom first); contacts within 1.17 times their covalent radii and 0.7 Å of both atoms' shortest: Cr–Sb 11.7 per nm² at 2.68–2.96 Å, Cr–Y 15.6 per nm² at 3.03–3.52 Å", "magnetism": ["bulk Cr is antiferromagnetic, with 2.7 µB on Cr, which came lowest from 3 collinear starts in VASP's r²SCAN before it was relaxed, by 293 meV for each magnetic atom; longer and non-collinear orders weren't tried, and the real crystal's may differ", "in our DFT code's spheres, which differ from VASP's, its magnetic atoms nearest the interface have 3.0 to 3.1 µB on Cr, against 3.2 µB on Cr at the bare face; inside the slab they have 2.4 to 2.5 µB on Cr", "Cr's cells are counted as magnetic ones, and its slab's moments needn't cancel", "with spins started as in the bulk, the joined cell has 0.1 µB, and its parts 0.0"], "moments_of_the_structures_atoms_bohr_magnetons": [0.0, 0.0, 0.0, 0.0, 0.01, -0.0, 0.12, -0.05, 0.0, 0.0, 0.0, -0.0, 0.0, -0.0, 0.12, -0.09, 0.0, 0.0, 0.0, -0.0, 0.0, -0.0, 0.12, -0.02, 0.0, 0.0, 0.0, 0.0, 0.01, -0.0, 0.12, -0.05, -3.26, 2.63, -2.45, 2.45, -2.44, 2.42, -2.53, 3.04, -3.26, 2.63, -2.45, 2.46, -2.44, 2.45, -2.53, 3.09, -3.25, 2.63, -2.45, 2.45, -2.41, 2.42, -2.37, 3.04, -3.25, 2.63, -2.44, 2.45, -2.42, 2.42, -2.51, 3.04, -3.25, 2.63, -2.44, 2.46, -2.42, 2.45, -2.51, 3.1, -3.26, 2.63, -2.45, 2.45, -2.44, 2.42, -2.53, 3.04, -3.25, 2.63, -2.44, 2.46, -2.42, 2.45, -2.51, 3.09, -3.25, 2.63, -2.44, 2.47, -2.42, 2.5, -2.51, 2.97, -3.26, 2.63, -2.45, 2.46, -2.44, 2.45, -2.53, 3.09], "structure": {"cell_A": [[8.757, 0.0, 0.0], [0.0, 8.757, 0.0], [0.0, 0.0, 35.84]], "symbols": "Y Sb Y Sb Y Sb Y Sb Y Sb Y Sb Y Sb Y Sb Y Sb Y Sb Y Sb Y Sb Y Sb Y Sb Y Sb Y Sb Cr Cr Cr Cr Cr Cr Cr Cr Cr Cr Cr Cr Cr Cr Cr Cr Cr Cr Cr Cr Cr Cr Cr Cr Cr Cr Cr Cr Cr Cr Cr Cr Cr Cr Cr Cr Cr Cr Cr Cr Cr Cr Cr Cr Cr Cr Cr Cr Cr Cr Cr Cr Cr Cr Cr Cr Cr Cr Cr Cr Cr Cr Cr Cr Cr Cr Cr Cr Cr Cr Cr Cr", "substrate_atoms": 32, "positions_from_the_learned_potential_A": [[2.19, 2.2, 6.94], [8.75, 0.01, 6.7], [0.0, 0.01, 9.85], [2.19, 2.2, 9.93], [2.19, 2.19, 13.03], [0.02, 8.75, 12.93], [8.72, 0.05, 15.92], [2.2, 2.19, 16.21], [2.19, 6.58, 6.94], [8.75, 4.39, 6.7], [0.0, 4.38, 9.85], [2.19, 6.57, 9.93], [2.19, 6.57, 13.01], [0.01, 4.4, 12.93], [8.72, 4.33, 15.92], [2.19, 6.57, 16.61], [6.56, 2.2, 6.94], [4.38, 0.01, 6.7], [4.38, 0.01, 9.85], [6.57, 2.2, 9.93], [6.57, 2.19, 12.97], [4.37, 8.75, 12.93], [4.44, 0.04, 15.92], [6.57, 2.2, 16.0], [6.56, 6.58, 6.94], [4.38, 4.39, 6.7], [4.38, 4.38, 9.85], [6.57, 6.57, 9.93], [6.57, 6.57, 13.03], [4.37, 4.4, 12.93], [4.43, 4.34, 15.92], [6.58, 6.57, 16.21], [5.12, 6.57, 29.14], [3.66, 8.03, 27.65], [5.12, 6.57, 26.16], [3.66, 8.03, 24.67], [5.12, 6.57, 23.17], [3.66, 8.03, 21.68], [5.12, 6.57, 20.19], [3.66, 8.03, 18.69], [8.03, 6.57, 29.14], [6.58, 8.03, 27.65], [8.03, 6.57, 26.16], [6.58, 8.03, 24.67], [8.03, 6.57, 23.17], [6.58, 8.03, 21.68], [8.03, 6.57, 20.19], [6.58, 8.03, 18.69], [2.2, 6.57, 29.14], [0.74, 8.03, 27.65], [2.2, 6.57, 26.16], [0.74, 8.03, 24.67], [2.2, 6.57, 23.17], [0.74, 8.03, 21.68], [2.2, 6.57, 20.19], [0.74, 8.03, 18.69], [5.12, 3.65, 29.14], [3.66, 5.11, 27.65], [5.12, 3.65, 26.16], [3.66, 5.11, 24.67], [5.12, 3.65, 23.17], [3.66, 5.11, 21.68], [5.12, 3.65, 20.19], [3.66, 5.11, 18.69], [8.03, 3.65, 29.14], [6.58, 5.11, 27.65], [8.03, 3.65, 26.16], [6.58, 5.11, 24.67], [8.03, 3.65, 23.17], [6.58, 5.11, 21.68], [8.03, 3.65, 20.19], [6.58, 5.11, 18.69], [2.2, 3.65, 29.14], [0.74, 5.11, 27.65], [2.2, 3.65, 26.16], [0.74, 5.11, 24.67], [2.2, 3.65, 23.17], [0.74, 5.11, 21.68], [2.2, 3.65, 20.19], [0.74, 5.11, 18.69], [5.12, 0.73, 29.14], [3.66, 2.19, 27.65], [5.12, 0.73, 26.16], [3.66, 2.19, 24.67], [5.12, 0.73, 23.17], [3.66, 2.19, 21.68], [5.12, 0.73, 20.19], [3.66, 2.19, 18.69], [8.03, 0.73, 29.14], [6.58, 2.19, 27.65], [8.03, 0.73, 26.16], [6.58, 2.19, 24.67], [8.03, 0.73, 23.17], [6.58, 2.19, 21.68], [8.03, 0.73, 20.19], [6.58, 2.19, 18.69], [2.2, 0.73, 29.14], [0.74, 2.19, 27.65], [2.2, 0.73, 26.16], [0.74, 2.19, 24.67], [2.2, 0.73, 23.17], [0.74, 2.19, 21.68], [2.2, 0.73, 20.19], [0.74, 2.19, 18.69]], "relaxed_positions_A": [[2.19, 2.2, 6.94], [8.75, 0.01, 6.7], [0.0, 0.01, 9.85], [2.19, 2.2, 9.93], [2.19, 2.2, 13.01], [0.01, 8.75, 12.96], [8.72, 0.05, 15.98], [2.19, 2.19, 16.19], [2.19, 6.58, 6.94], [8.75, 4.39, 6.7], [0.0, 4.38, 9.85], [2.19, 6.57, 9.93], [2.19, 6.57, 13.01], [0.01, 4.4, 12.96], [8.72, 4.35, 15.98], [2.19, 6.57, 16.59], [6.56, 2.2, 6.94], [4.38, 0.01, 6.7], [4.38, 0.01, 9.85], [6.57, 2.2, 9.93], [6.57, 2.2, 12.96], [4.37, 8.75, 12.96], [4.42, 0.04, 15.98], [6.57, 2.2, 15.99], [6.56, 6.58, 6.94], [4.38, 4.39, 6.7], [4.38, 4.38, 9.85], [6.57, 6.57, 9.93], [6.57, 6.57, 13.01], [4.37, 4.4, 12.96], [4.42, 4.35, 15.98], [6.57, 6.57, 16.19], [5.11, 6.57, 29.12], [3.65, 8.03, 27.62], [5.11, 6.57, 26.13], [3.65, 8.03, 24.64], [5.12, 6.57, 23.17], [3.66, 8.04, 21.7], [5.11, 6.57, 20.21], [3.6, 7.98, 18.78], [8.03, 6.57, 29.12], [6.57, 8.03, 27.62], [8.03, 6.57, 26.13], [6.57, 8.03, 24.64], [8.02, 6.57, 23.17], [6.57, 8.04, 21.66], [8.03, 6.57, 20.21], [6.57, 7.99, 18.65], [2.19, 6.57, 29.12], [0.73, 8.03, 27.62], [2.19, 6.57, 26.13], [0.73, 8.03, 24.64], [2.19, 6.57, 23.19], [0.73, 8.04, 21.7], [2.19, 6.57, 20.3], [0.78, 7.98, 18.78], [5.11, 3.65, 29.12], [3.65, 5.11, 27.62], [5.11, 3.65, 26.13], [3.65, 5.11, 24.64], [5.11, 3.65, 23.15], [3.66, 5.11, 21.7], [5.11, 3.66, 20.12], [3.6, 5.16, 18.78], [8.03, 3.65, 29.12], [6.57, 5.11, 27.62], [8.03, 3.65, 26.13], [6.57, 5.11, 24.64], [8.03, 3.65, 23.15], [6.57, 5.1, 21.66], [8.03, 3.66, 20.12], [6.57, 5.15, 18.65], [2.19, 3.65, 29.12], [0.73, 5.11, 27.62], [2.19, 3.65, 26.13], [0.73, 5.11, 24.64], [2.19, 3.65, 23.17], [0.73, 5.11, 21.7], [2.19, 3.65, 20.21], [0.78, 5.16, 18.78], [5.11, 0.73, 29.12], [3.65, 2.19, 27.62], [5.11, 0.73, 26.13], [3.65, 2.19, 24.64], [5.11, 0.74, 23.15], [3.66, 2.19, 21.66], [5.11, 0.73, 20.12], [3.61, 2.19, 18.65], [8.03, 0.73, 29.12], [6.57, 2.19, 27.62], [8.03, 0.73, 26.13], [6.57, 2.19, 24.64], [8.03, 0.74, 23.15], [6.57, 2.19, 21.64], [8.03, 0.73, 20.12], [6.57, 2.19, 18.66], [2.19, 0.73, 29.12], [0.73, 2.19, 27.62], [2.19, 0.73, 26.13], [0.73, 2.19, 24.64], [2.19, 0.74, 23.17], [0.72, 2.19, 21.66], [2.19, 0.74, 20.21], [0.77, 2.19, 18.65]], "largest_force_eV_per_A": 0.047}, "notes_on_the_results": {"warnings": ["YSb has few states at its Fermi level, which its faces, strain or doping can therefore move, and it's calculated without spin–orbit coupling. On this k-mesh its slab shows a gap of 0.14 eV, within which that level is unsure, and the standard errors allow half of it."]}, "run_times": ["structure search with the learned potential PET-MAD and D3 (104 atoms): 69 s on 16 vCPUs (Intel Xeon).", "r²SCAN+rVV10 relaxation of a slab in our DFT code, 3 runs (32 to 104 atoms): 23 to 693 s each on 16 vCPUs (AMD EPYC, Intel Xeon).", "r²SCAN+rVV10 single point of a slab in our DFT code (104 atoms): 181 s on 60 vCPUs (Intel Xeon).", "r²SCAN+rVV10 single point of a slab in our DFT code, 2 runs (32 to 72 atoms): 12 to 41 s each on 16 vCPUs (AMD EPYC, Intel Xeon)."]}